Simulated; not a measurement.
{"formula": "TbErAg2Se4", "space_group": "Cmm2", "property": "point defect", "of": {"defect": "Zr on Tb's site"}, "method": {"name": "HSE06 supercell at one k-point, with the atoms held where r²SCAN left them after a search in PBEsol, and corrected for its size", "program": "VASP 6.6.1, with our DFT code for the band gap and the permittivities, and pydefect 0.10.1 for the correction"}, "notes": ["Charges from +1 to −1 were calculated, in a supercell of 48 atoms whose images lie 9.6 Å apart. There, at one mean-value k-point, away from Γ, VASP relaxed eleven defect structures with PBEsol, and then, with r²SCAN, the best at each charge that the defect held. A relaxation stops, often at its first step in the second functional, once it is predicted to gain under 4 meV more in the first or 8 meV in the second, and that gain is counted. One that runs out of steps may have up to 50 meV left. The size correction (after Kumagai and Oba) uses a static permittivity of 17.3 to 17.9 by axis.", "Where Zr has a partly filled d or f shell, its levels are less sure, since its structures and spins come from semilocal functionals, and a hybrid too can misplace such a shell.", "Only the nearest neighbours are listed, so longer bonds may be left out.", "The remaining notes are on the crystal's structure and ground state.", "Tb and Er are calculated as trivalent, with their 4f electrons held in the core, so those moments and levels are left out. Their PAW files are pslibrary's, regenerated with an added f projector that was set by agreement with VASP.", "r²SCAN puts Cu's and Ag's filled d levels too high, so such a compound's gap is typically 0.6 to 1.1 eV too narrow, and can close."], "values": {"host_band_gap_eV": 1.82, "stable_charges": [1, 0], "further_charges_may_be_stable": true, "transition_levels": [{"charges": "+1/0", "above_valence_band_eV": 1.17, "below_conduction_band_eV": 0.65}]}, "structure": {"cell": {"a": 9.553, "b": 9.552, "c": 4.262}, "sites": [["Ag", "4c", 0.25, 0.25, 0], ["Tb", "2a", 0, 0, 0.2108], ["Er", "2b", 0, 0.5, 0.7845], ["Se", "4d", 0.204, 0, 0.7191], ["Se", "4e", 0, 0.3005, 0.2757]], "relaxed_in": "r²SCAN", "starting_structure": "a calculated one from the Open Quantum Materials Database"}, "ground_state": {"method": "r²SCAN", "program": "our DFT code", "energy_above_hull_meV_per_atom": 0, "magnetic_order_without_4f_moments": "none"}, "notes_on_the_results": {"notes": ["VASP then ran HSE06 on four of the defect's structures and on the perfect cell, with the atoms held. Those are the states that were stable in r²SCAN or might become so, with any other spin that lay lowest in PBEsol but that neither of the two could hold, and the hybrid hasn't tested any other charge. The valence-band top is the perfect cell's highest level, moved by r²SCAN's step from its k-point to the true top, and the gap of 1.8 eV is HSE06's by our DFT code. The 4f electrons of Tb and Er are held in the core, so any band edge, level or trapping that they would bring is left out.", "As the Fermi level rises through the gap, the defect's charge goes from +1 to 0. (+1/0) lies 1.17 eV above the valence-band top and 0.65 eV below the conduction-band bottom. No negative state was found to be stable in the gap (but no starting structure put a second electron into the first one's distortion).", "Counting from the valence-band top, the study from r²SCAN's energies, in the same gap, has (+1/0) at 1.20 eV. That study's energy at a charge of 0 isn't plain r²SCAN's, whose self-interaction tends to spread a carrier. The trapped electron's energy is taken from its orbital, as calculated in the same structure without that carrier.", "At a charge of +1, it has 6 Se at 2.69 to 2.82 Å, where Tb had 6 Se at 2.86 to 2.91 Å. At a charge of 0, with one unpaired electron and 84% of the atoms' spin on one Zr, it has 6 Se at 2.78 to 2.85 Å, where Tb had 6 Se at 2.86 to 2.91 Å.", "With self-interaction taken out, the study in r²SCAN traps an electron 0.62 eV from the conduction-band bottom, at a charge of 0. Methods can differ by half an eV or more on such a carrier, even on one structure."], "on_the_method": {"known_error": "Twenty donors' levels were 0.13 eV from measured ones on average, but the eight deeper than 0.1 eV were 0.3 off and the worst 1.2."}}, "run_times": {"this_property": ["Our DFT code, r²SCAN single point (8 atoms, 48 k-points): 22 s on 4 vCPUs (Intel Xeon).", "Our DFT code, HSE06 single point with band energies (8 atoms, 105 k-points, bands at 3 k-points): 94 s on 16 vCPUs (AMD EPYC).", "Our DFT code, r²SCAN single point with band energies (8 atoms, 108 k-points, bands at 4 k-points): 29 s on 4 vCPUs (Intel Xeon).", "Our DFT code, r²SCAN DFPT Γ-point phonons, permittivity and Born charges with their ground state (8 atoms, 128 k-points, 1,024-point k-mesh for the field's response in a reduced basis): 8.3 min on 16 vCPUs (Intel Xeon).", "pydefect, finite-size charge corrections, 19 runs: 2 s each on 4 vCPUs, summing to 38 s.", "Its runs, timed or not, include those on the perfect crystal, and the semilocal search for the defect's structures."]}}